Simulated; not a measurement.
{"formula": "La3Ga2Ge4", "space_group": "C2/m", "property": "electric field gradients and quadrupole couplings", "method": {"name": "r²SCAN", "program": "dft", "known_error": "In our tests on 74 crystals, 83 quadrupole couplings of various elements lay typically 10% from the measured ones, and within 25% four times in five, though small ones can be far off."}, "notes": ["The gradients are for atoms at rest. Vzz is the tensor's principal value of largest size. A coupling is the size of eQVzz/h, for the isotope's tabulated quadrupole moment Q (Stone, IAEA, INDC(NDS)-0833, 2021). A site's number counts its element's sites in the structure's order.", "At La1, La2, Ge1 and Ge2, a coarser mesh of k-points may change the gradient by up to a quarter, or by 0.04 × 10²¹ V/m² where it is small."], "caution": "Some of these results are doubtful; see the notes after them.", "values": {"sites": {"La1": {"Vzz_1e21_V_per_m2": 3.05, "asymmetry": 0.32, "isotope": "139La", "quadrupole_coupling_size_MHz": 15.2, "highest_NQR_line_MHz": 3.22}, "La2": {"Vzz_1e21_V_per_m2": 5.42, "asymmetry": 0.14, "isotope": "139La", "quadrupole_coupling_size_MHz": 27.0, "highest_NQR_line_MHz": 5.78}, "Ga": {"Vzz_1e21_V_per_m2": -3.53, "asymmetry": 0.13, "Vzz_axis": "at 74° to its shortest bond (to Ge)", "isotope": "69Ga", "quadrupole_coupling_size_MHz": 14.6, "highest_NQR_line_MHz": 7.32}, "Ge1": {"Vzz_1e21_V_per_m2": -5.86, "asymmetry": 0.79, "isotope": "73Ge", "quadrupole_coupling_size_MHz": 27.8, "highest_NQR_line_MHz": 4.39}, "Ge2": {"Vzz_1e21_V_per_m2": -8.04, "asymmetry": 0.82, "isotope": "73Ge", "quadrupole_coupling_size_MHz": 38.1, "highest_NQR_line_MHz": 5.99}}}, "structure": {"cell": {"a": 11.679, "b": 4.279, "c": 8.639, "beta": 96.32}, "sites": [["La", "2a", 0, 0, 0], ["La", "4i", 0.3323, 0, 0.3313], ["Ga", "4i", 0.3611, 0, 0.6917], ["Ge", "4i", 0.0323, 0, 0.3637], ["Ge", "4i", 0.2995, 0, 0.964]], "relaxed_in": "r²SCAN", "starting_structure": "a calculated one from the Alexandria database"}, "ground_state": {"method": "r²SCAN", "program": "dft", "energy_above_hull_meV_per_atom": 31, "magnetic_order": "none"}, "notes_on_the_results": {"notes": ["By Löwdin's projections, Ga's p orbital along the axis of Vzz holds 0.84 electrons, and the two across it 0.69 each on average. These counts move charge from anions to cations, so they compare only between sites with like neighbours, and to about 0.03 electron. In our tests an imbalance of under 0.2 electron followed the gradient poorly.", "Where the asymmetry is near 1, Vzz's sign and axis say little."]}, "run_times": {"this_property": ["r²SCAN single point with electric field gradients, 2 runs (9 atoms): 25 s (960 k-points) and 58 s (1,920 k-points) on 16 vCPUs.", "r²SCAN single point (9 atoms, 432 k-points): 16 s on 16 vCPUs (AMD EPYC).", "Together these used 26 vCPU-minutes."]}}